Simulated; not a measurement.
{"formula": "SrW2Si2C", "space_group": "P4/mmm", "property": "electric field gradients and quadrupole couplings", "method": {"name": "r²SCAN", "program": "dft", "known_error": "In our tests on 74 crystals, 83 quadrupole couplings of various elements lay typically 10% from the measured ones, and within 25% four times in five, though small ones can be far off."}, "notes": ["The gradients are for atoms at rest. Vzz is the tensor's principal value of largest size. A coupling is the size of eQVzz/h, for the isotope's tabulated quadrupole moment Q (Stone, IAEA, INDC(NDS)-0833, 2021).", "Spin–orbit coupling is left out, which can move the gradients at and beside W. In our tests it moved some heavy elements' by next to nothing, and Bi's in Bi₂Se₃ by over half.", "We haven't compared a gradient at W with measurement, so the known error doesn't cover it."], "caution": "Some of these results are doubtful; see the notes after them.", "values": {"sites": {"Sr": {"Vzz_1e21_V_per_m2": -5.93, "asymmetry": 0.0, "Vzz_axis": "along c (towards a neighbouring C)", "isotope": "87Sr", "quadrupole_coupling_size_MHz": 43.7, "highest_NQR_line_MHz": 7.29}, "W": {"Vzz_1e21_V_per_m2": 43.3, "asymmetry": 0.6}, "Si": {"Vzz_1e21_V_per_m2": 1.28, "asymmetry": 0.0}, "C": {"Vzz_1e21_V_per_m2": 2.69, "asymmetry": 0.0}}}, "structure": {"cell": {"a": 4.208, "c": 5.599}, "sites": [["Sr", "1a", 0, 0, 0], ["W", "2e", 0, 0.5, 0.5], ["Si", "2h", 0.5, 0.5, 0.2247], ["C", "1b", 0, 0, 0.5]], "relaxed_in": "r²SCAN", "starting_structure": "a calculated one from the Alexandria database"}, "ground_state": {"method": "r²SCAN", "program": "dft", "energy_above_hull_meV_per_atom": 91, "magnetic_order": "none"}, "notes_on_the_results": {"notes": ["At W, Si and C, a coarser mesh of k-points may change the gradient by up to a quarter, or by 0.04 × 10²¹ V/m² where it is small."]}, "run_times": {"this_property": ["r²SCAN single point with electric field gradients (6 atoms, 3,920 k-points): 9 s on 16 vCPUs (Intel Xeon).", "r²SCAN single point with electric field gradients (6 atoms, 1,936 k-points): 21 s on 4 vCPUs (Intel Xeon).", "Together these used 3.8 vCPU-minutes."]}}